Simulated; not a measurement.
{"formula": "Cr(BF4)2", "space_group": "C2/c", "property": "effective masses", "method": {"name": "r²SCAN+U without spin–orbit coupling or phonons, as the bare bands' conductivity masses, averaged over each edge's carriers at 300 K", "program": "The DFT code and BoltzTraP2 26.3.1"}, "notes": ["A carrier's mass is the harmonic mean over directions.", "The distance to the next band is the least at one k-point, among the states within 0.1 eV of the edge.", "A density-of-states mass is that of one band with both spins which would hold as many carriers.", "The moments are held in their order, which a real crystal may have lost at 300 K. Another order, even of nearly the same energy, can halve or double a heavy mass.", "Values are capped at 50 mₑ. A heavier mass is only rough, and the interpolation's noise can make it far too light.", "These masses can depend strongly on the U, and with the same U two codes differed by a quarter in one of our tests. Real carriers in such a crystal may hop as small polarons, which are left out.", "Coordinates of k are in the reciprocal axes of the conventional cell.", "The remaining notes are on the crystal's structure and ground state.", "In our tests on five chlorides and bromides, the gap in r²SCAN with a U was up to 1.5 eV too narrow. We have tested no fluoride, whose gap may be several eV too narrow.", "r²SCAN+U can choose the wrong magnetic order, or give one to a crystal that really has none."], "caution": "Some of these results are doubtful; see the notes after them.", "values": {"electron_mass_mₑ": 7.4, "electron_masses_by_direction_mₑ": {"along [101]": 2.5, "along b": "over 50", "along [10−1]": "over 50"}, "electron_density_of_states_mass_mₑ": 11, "effective_density_of_conduction_states_at_300_K_per_cm3": 9e+20, "conduction_bottom_at": "near k = (0, 0.42, 0)", "distance_to_the_next_conduction_band_of_its_spin_eV": 0.07, "distance_to_the_conduction_bottom_of_the_other_spin_eV": 2.31, "hole_mass_mₑ": 17, "hole_masses_by_direction_mₑ": {"at 13° from [10−1]": 8.9, "at 12° from [101]": 25, "along b": 37}, "hole_density_of_states_mass_mₑ": 10, "effective_density_of_valence_states_at_300_K_per_cm3": 8.4e+20, "valence_top_at": "Γ", "distance_to_the_next_valence_band_of_its_spin_eV": 0.0, "distance_to_the_valence_top_of_the_other_spin_eV": "over 3"}, "structure": {"cell": {"a": 9.441, "b": 6.618, "c": 9.23, "beta": 112.28}, "sites": [["Cr", "4e", 0, 0.2423, 0.25], ["B", "8f", 0.1963, 0.0189, 0.5624], ["F", "8f", 0.1377, 0.1749, 0.617], ["F", "8f", 0.1431, 0.0323, 0.3941], ["F", "8f", 0.1387, 0.4634, 0.3795], ["F", "8f", 0.1591, 0.1683, 0.1026]], "relaxed_in": "r²SCAN+U (U = 1 eV on Cr)", "starting_structure": "a calculated one from the Alexandria database"}, "ground_state": {"method": "r²SCAN+U", "program": "dft", "energy_above_hull_meV_per_atom": 11, "magnetic_order": "ferromagnetic", "kind_of_order_is_decided_in_this_method": false}, "notes_on_the_results": {"notes": ["The conduction band comes within 0.02 eV of its bottom at Γ too.", "Electrons, whose edge lies at a point near k = (0, 0.42, 0): 2.53 mₑ along [101], 200 along b and 250 along [10−1], with a harmonic mean of 7.43. Their band comes within 0.02 eV of that edge at Γ, where the gap counts as direct. Their density-of-states mass, that of one band with both spins which would hold as many carriers as all their valleys do, is 10.9 mₑ. At the edge's own wavevector, the next band of its spin lies 0.27 eV higher. Among the states within 0.1 eV of the edge, that vertical distance falls to about 0.07 eV. The other spin's edge lies about 2.31 eV higher.", "Holes, whose edge lies at Γ: 8.90 mₑ at 13° from [10−1], 24.6 at 12° from [101] and 37.2 along b, with a harmonic mean of 16.7. Their density-of-states mass, that of one band with both spins which would hold as many carriers as all their valleys do, is 10.3 mₑ. At the edge's own wavevector, the next band of its spin lies 0.05 eV lower. Among the states within 0.1 eV of the edge, that vertical distance falls to zero. The other spin's edge lies about 3.71 eV lower.", "The gap of these bands, 2.19 eV, is well under HSE06's, 4.28, but HSE06 can overstate the gaps of such compounds, so either may be the nearer.", "The remaining notes are on the crystal's structure and ground state.", "The crystal lies 11 meV per atom above another structure of this formula, one from our own calculations in space group C2/m.", "The magnetic order is undecided, since the lowest states are too close to rank with confidence.", "The gap depends on the order: in r²SCAN+U and on the same k-points, another state, with opposed spins and no net moment, has a gap that is 0.08 eV wider."], "on_the_method": {"known_error": "We have no test on magnets or on bands as narrow as its electrons' and holes', whose masses depend strongly on the functional and the U, and whose real carriers often hop as small polarons."}}, "run_times": {"this_property": ["r²SCAN+U single point with band energies, 5 runs (22 atoms, 168 k-points, spin-polarised): from 22 s (bands at 57 k-points) to 64 s (bands at 296 k-points) on 16 vCPUs (AMD EPYC), summing to 4.0 min.", "BoltzTraP2, band interpolation and Boltzmann transport (22 atoms, 4 bands, 505 irreducible k-points): 4 s on 4 vCPUs (AMD EPYC).", "Together these used 64 vCPU-minutes."]}}